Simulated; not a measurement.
{"material": "amorphous SiO₂/largely crystalline HfO₂ with an oxide layer of 50% Nb and 50% Ta", "family": "dipole layers between amorphous silica and largely crystalline hafnia", "design": {"dopant": "Nb", "codopant": "Ta", "share": 50}, "added_cations_1e14_per_cm2": {"Nb": 3.63, "Ta": 3.63}, "method": "Learned potentials made this structure. NEP89 quenched the two films, and PET-MAD relaxed them, and then, with every mass set to 25 u, melted the middle of the stack at 5000 K, held it at 3200 K for 4.5 ps, cooled it to 1400 K in 9 ps and then to 100 K, and relaxed it. r²SCAN at 500 eV (PAW, Γ point, dipole correction) then relaxed it for up to 12 steps, towards 0.12 eV/Å. Atoms tagged 0 stayed where the potentials put them, and those tagged 2 moved as one body. The undoped stacks' and crystalline oxides' values were calculated beforehand in the DFT code, with the same PAW files. A threshold shift is the vacuum step of a blank, which is the same stack with a layer of HfO₂, less this stack's.", "check_against_measurements": "This method missed its check: for six elements, differences between mean shifts were 0.32 V off, where 0.25 was allowed and predicting no change gives 0.44. That supports a large change's direction, and not its size. The other quantities are unchecked. No measured shift was compared for Nb.", "limits": "There is no silicon channel, gate metal or fixed charge, and the layer was put at the interface by hand. The potentials have no explicit long-range electrostatics. PET-MAD's energies favour large dipoles more than r²SCAN's do, so it probably exaggerates differences between layers. The slab's free faces can set its gap. The melt's height is fixed by an assumed volume for each oxide, which the added thickness mostly repeats.", "note": "This is one small glass. Its step scatters from glass to glass by 0.6 to 1.2 V, depending on the layer, so only the mean of many is a prediction. A state's shares are as the DFT code divides it among the atoms, and another division would give other shares.", "zero_of_the_shifts": "The blank only adds HfO₂ to HfO₂, which should shift nothing, yet its vacuum step lies 0.26 ± 0.05 V from that of the stack with no layer, for an unknown cause. So the zero of these shifts is unsure by about that much, and those from the blank were mostly more negative than the measured ones. This layer's mean shift is negative from the blank and positive from the stack with no layer, so the calculation doesn't show which way it moves a threshold.", "threshold_shift_of_all_cells_V": {"mean": -0.201, "standard_error": 0.067, "cells": 128, "mean_from_the_stack_with_no_layer": 0.063}, "r2SCAN": {"vacuum_step_hafnia_less_silica_eV": -1.616, "slab_gap_eV": 3.644, "highest_filled_state_shares": {"O": 0.95, "Si": 0.01, "Hf": 0.01, "Ta": 0.01, "Nb": 0.02}, "lowest_empty_state_shares": {"O": 0.33, "Si": 0.0, "Hf": 0.08, "Ta": 0.03, "Nb": 0.56}, "threshold_shift_V": -0.161, "largest_force_left_eV_per_angstrom": 0.106, "dopants": {"Nb": {"effective_coordination_number": 4.8, "oxygen_bond_angstrom": 1.922, "share_of_its_oxygens_on_Si": 0.25, "share_of_its_oxygens_on_Hf": 0.5}, "Ta": {"effective_coordination_number": 5.04, "oxygen_bond_angstrom": 1.954, "share_of_its_oxygens_on_Si": 0.3, "share_of_its_oxygens_on_Hf": 0.6}}, "Si_O_Si_bridges": 39, "oxygens_on_one_Si": 18, "O_O_bonds": 0}, "structure_from_the_learned_potentials": {"cell_angstrom": [10.5, 10.5, 30.0], "elements": "O O Si O Si Si Si O O O O Si O O O O O O O Si O Si O Si O Si Si O O Si O Si O O O O O Si O O Si O Si Si O O Si O O O O Si Si O O O Si O Si O O O O O O O O Si O Si Si O O O O O Hf O O Hf Hf Hf O O Hf O O O O O Hf O O Hf Hf Hf Hf O O O O O Hf O Hf O O O Hf O O O O O O O Hf Hf Hf Hf Hf O Hf Hf O O O O O O Hf O O Hf O O O Hf O O Hf O O O O O Ta O O O O O Nb Nb Ta O O Nb O Ta O Ta O O Nb O O O O O O O", "tags": "1010111001001001011010101001001001000011101110100000010011100111011000101121211111112112222112121211112112212112222211111121211111112111122111111111111111111111111111111111", "positions_angstrom": [[3.758, 1.168, 9.888], [4.858, 1.587, 7.602], [4.747, 6.606, 9.539], [4.294, 5.002, 6.681], [1.571, 2.248, 12.201], [4.236, 1.73, 11.336], [10.405, 7.195, 17.296], [9.667, 4.363, 6.085], [8.791, 8.791, 8.228], [1.405, 2.493, 13.814], [9.619, 6.216, 7.748], [8.195, 3.984, 6.706], [3.659, 5.567, 10.201], [8.882, 0.385, 5.134], [7.023, 5.058, 6.35], [9.819, 4.532, 10.464], [2.601, 3.229, 5.869], [2.969, 1.359, 12.279], [7.486, 3.287, 10.874], [2.325, 1.642, 5.97], [2.371, 6.834, 14.922], [7.65, 1.052, 5.98], [5.644, 1.284, 11.994], [9.894, 7.629, 8.485], [6.517, 8.952, 12.633], [5.708, 5.776, 6.937], [1.197, 8.036, 6.209], [8.437, 10.102, 16.978], [0.794, 8.129, 7.806], [0.125, 5.529, 6.654], [5.252, 7.438, 10.871], [8.999, 10.402, 8.234], [2.305, 1.253, 7.573], [5.872, 7.72, 18.17], [0.942, 1.291, 5.227], [7.701, 0.554, 7.532], [5.988, 5.991, 8.525], [3.509, 1.893, 8.48], [5.938, 6.477, 13.322], [9.67, 9.438, 11.724], [3.306, 4.455, 11.338], [0.524, 9.231, 5.356], [5.385, 7.789, 12.471], [3.117, 8.258, 14.66], [9.118, 6.54, 12.267], [8.339, 3.732, 8.302], [10.044, 10.01, 17.181], [3.242, 3.494, 8.489], [4.696, 9.592, 7.046], [5.389, 7.23, 6.276], [7.774, 2.646, 5.927], [4.857, 0.524, 6.344], [4.173, 8.086, 6.953], [7.863, 5.794, 10.088], [3.883, 7.493, 8.447], [3.593, 0.827, 5.361], [8.303, 4.222, 9.838], [8.255, 1.033, 12.118], [9.33, 6.085, 10.767], [1.544, 5.079, 7.314], [6.196, 0.616, 5.446], [0.364, 0.699, 16.428], [4.456, 3.326, 11.118], [10.153, 7.26, 10.024], [0.556, 6.672, 5.588], [9.227, 0.535, 9.691], [1.9, 3.57, 11.296], [10.387, 0.167, 5.714], [2.803, 8.039, 6.093], [2.924, 4.26, 7.084], [9.53, 0.463, 11.277], [10.269, 0.291, 7.324], [5.842, 4.806, 18.183], [8.501, 1.174, 22.051], [6.143, 4.571, 23.043], [8.978, 9.698, 14.219], [1.869, 6.317, 24.019], [5.077, 6.304, 21.571], [3.898, 8.365, 16.094], [9.22, 8.072, 20.135], [1.896, 6.308, 19.981], [9.016, 1.097, 19.978], [1.785, 2.341, 18.354], [8.536, 7.895, 22.091], [9.554, 1.068, 23.797], [6.641, 2.013, 16.661], [2.092, 4.089, 16.413], [6.142, 1.07, 23.05], [8.34, 2.818, 24.144], [3.198, 8.069, 23.981], [7.031, 6.323, 22.424], [5.06, 2.82, 21.607], [1.046, 7.235, 18.413], [1.869, 9.814, 24.023], [4.135, 8.047, 22.116], [7.032, 2.819, 22.425], [0.183, 3.505, 17.378], [8.338, 6.313, 24.14], [7.681, 6.363, 20.185], [3.14, 1.061, 20.252], [10.26, 6.193, 20.54], [9.402, 2.194, 18.312], [9.556, 4.569, 23.784], [7.141, 0.992, 18.93], [2.234, 4.977, 14.519], [3.194, 1.066, 23.97], [0.117, 2.81, 23.081], [0.628, 8.448, 20.788], [7.032, 9.82, 22.428], [8.531, 4.678, 22.051], [2.575, 6.36, 22.092], [8.337, 9.814, 24.15], [0.116, 6.316, 23.084], [0.116, 9.814, 23.092], [6.141, 8.07, 23.051], [0.829, 4.564, 24.857], [4.098, 4.566, 22.115], [4.15, 1.068, 22.136], [1.794, 0.909, 15.069], [3.869, 4.459, 17.53], [3.471, 1.129, 18.111], [9.15, 7.068, 14.729], [9.554, 8.069, 23.793], [7.171, 6.296, 18.035], [3.196, 4.57, 23.969], [8.444, 4.549, 18.39], [3.276, 1.384, 16.16], [2.608, 9.814, 22.09], [7.53, 3.065, 20.388], [3.379, 6.205, 18.315], [3.973, 8.228, 18.031], [5.111, 9.812, 21.57], [0.828, 1.069, 24.866], [6.902, 3.015, 18.438], [8.962, 7.396, 18.131], [6.346, 9.973, 15.329], [10.063, 3.027, 20.69], [1.868, 2.816, 24.017], [0.827, 8.063, 24.864], [8.086, 9.717, 20.559], [1.572, 2.802, 20.299], [2.906, 4.482, 20.312], [9.532, 3.528, 15.777], [2.584, 2.768, 22.156], [7.842, 4.338, 13.685], [10.318, 5.73, 16.6], [6.968, 2.624, 12.614], [0.366, 5.009, 13.882], [4.065, 8.202, 13.311], [0.623, 0.851, 20.634], [7.266, 5.562, 15.946], [0.34, 1.391, 11.607], [9.831, 8.097, 13.169], [9.243, 4.656, 20.161], [9.279, 5.159, 14.818], [3.308, 5.046, 12.841], [10.136, 9.92, 18.847], [7.341, 10.286, 13.766], [4.52, 4.925, 15.646], [1.725, 9.851, 20.236], [1.018, 7.892, 13.059], [6.072, 5.063, 14.499], [0.648, 4.513, 19.118], [3.2, 8.087, 20.163], [6.669, 0.248, 17.114], [4.675, 2.717, 18.372], [7.296, 1.656, 14.197], [0.077, 8.614, 16.516], [2.432, 9.803, 18.436], [5.528, 3.533, 13.524], [4.975, 10.212, 17.903], [2.257, 9.632, 14.527]]}, "structure_after_r2SCAN": {"cell_angstrom": [10.5, 10.5, 30.0], "elements": "O O Si O Si Si Si O O O O Si O O O O O O O Si O Si O Si O Si Si O O Si O Si O O O O O Si O O Si O Si Si O O Si O O O O Si Si O O O Si O Si O O O O O O O O Si O Si Si O O O O O Hf O O Hf Hf Hf O O Hf O O O O O Hf O O Hf Hf Hf Hf O O O O O Hf O Hf O O O Hf O O O O O O O Hf Hf Hf Hf Hf O Hf Hf O O O O O O Hf O O Hf O O O Hf O O Hf O O O O O Ta O O O O O Nb Nb Ta O O Nb O Ta O Ta O O Nb O O O O O O O", "tags": "1010111001001001011010101001001001000011101110100000010011100111011000101121211111112112222112121211112112212112222211111121211111112111122111111111111111111111111111111111", "positions_angstrom": [[3.746, 1.221, 9.923], [4.858, 1.587, 7.602], [4.822, 6.67, 9.519], [4.294, 5.002, 6.681], [1.618, 2.434, 12.149], [4.31, 1.779, 11.342], [10.832, 7.337, 16.92], [9.667, 4.363, 6.085], [8.791, 8.791, 8.228], [1.435, 2.664, 13.743], [9.619, 6.216, 7.748], [8.195, 3.984, 6.706], [3.788, 5.65, 10.253], [8.882, 0.385, 5.134], [7.023, 5.058, 6.35], [9.867, 4.522, 10.44], [2.601, 3.229, 5.869], [3.03, 1.501, 12.346], [7.586, 3.153, 10.822], [2.325, 1.642, 5.97], [2.692, 7.075, 14.833], [7.65, 1.052, 5.98], [5.704, 1.28, 11.978], [9.894, 7.629, 8.485], [6.906, 8.904, 12.547], [5.708, 5.776, 6.937], [1.197, 8.036, 6.209], [9.037, 10.354, 16.834], [0.794, 8.129, 7.806], [0.125, 5.529, 6.654], [5.45, 7.561, 10.744], [8.999, 10.402, 8.234], [2.305, 1.253, 7.573], [6.376, 7.915, 17.847], [0.942, 1.291, 5.227], [7.701, 0.554, 7.532], [5.988, 5.991, 8.525], [3.509, 1.893, 8.48], [6.122, 6.477, 13.132], [10.099, 9.534, 11.618], [3.461, 4.53, 11.362], [0.524, 9.231, 5.356], [5.681, 7.846, 12.333], [3.455, 8.452, 14.469], [9.213, 6.53, 12.299], [8.339, 3.732, 8.302], [10.65, 10.185, 16.92], [3.242, 3.494, 8.489], [4.696, 9.592, 7.046], [5.389, 7.23, 6.276], [7.774, 2.646, 5.927], [4.857, 0.524, 6.344], [4.173, 8.086, 6.953], [7.849, 5.714, 10.172], [3.883, 7.493, 8.447], [3.593, 0.827, 5.361], [8.347, 4.168, 9.846], [8.413, 0.962, 12.074], [9.334, 6.046, 10.783], [1.544, 5.079, 7.314], [6.196, 0.616, 5.446], [0.971, 0.869, 16.165], [4.577, 3.368, 11.13], [10.094, 7.263, 10.036], [0.556, 6.672, 5.588], [9.271, 0.563, 9.66], [2.034, 3.71, 11.244], [10.387, 0.167, 5.714], [2.803, 8.039, 6.093], [2.924, 4.26, 7.084], [9.714, 0.528, 11.205], [10.269, 0.291, 7.324], [6.189, 5.033, 18.109], [9.015, 1.331, 21.707], [6.683, 4.752, 22.701], [9.394, 9.746, 14.078], [2.408, 6.499, 23.678], [5.611, 6.492, 21.228], [4.31, 8.672, 15.83], [9.824, 8.156, 19.766], [2.354, 6.561, 19.681], [9.585, 1.192, 19.659], [2.359, 2.533, 18.064], [9.095, 8.05, 21.741], [10.093, 1.25, 23.456], [7.161, 2.157, 16.498], [2.523, 4.214, 16.198], [6.681, 1.252, 22.708], [8.879, 3.0, 23.802], [3.738, 8.25, 23.639], [7.571, 6.505, 22.083], [5.591, 2.999, 21.25], [1.307, 7.428, 18.211], [2.408, 9.996, 23.681], [4.68, 8.242, 21.79], [7.572, 3.001, 22.083], [0.625, 3.622, 17.058], [8.877, 6.494, 23.798], [8.196, 6.514, 19.855], [3.652, 1.191, 19.928], [10.741, 6.298, 20.261], [10.06, 2.252, 18.048], [10.095, 4.751, 23.443], [7.621, 1.216, 18.8], [2.319, 5.246, 14.45], [3.734, 1.248, 23.629], [0.657, 2.992, 22.739], [1.221, 8.541, 20.529], [7.572, 10.002, 22.086], [9.06, 4.853, 21.738], [3.117, 6.494, 21.744], [8.877, 9.996, 23.808], [0.656, 6.498, 22.742], [0.655, 9.996, 22.751], [6.681, 8.252, 22.71], [1.368, 4.745, 24.515], [4.64, 4.751, 21.769], [4.683, 1.238, 21.785], [2.313, 1.074, 14.702], [4.177, 4.634, 17.53], [3.952, 1.267, 17.747], [9.566, 7.21, 14.638], [10.093, 8.25, 23.451], [7.595, 6.431, 17.757], [3.736, 4.752, 23.627], [8.869, 4.644, 18.051], [3.822, 1.478, 15.79], [3.156, 9.989, 21.776], [8.021, 3.362, 20.097], [3.713, 6.513, 18.0], [4.494, 8.45, 17.752], [5.66, 9.991, 21.227], [1.368, 1.25, 24.525], [7.194, 3.208, 18.246], [9.377, 7.52, 17.728], [6.853, 9.935, 15.336], [10.537, 3.154, 20.398], [2.407, 2.997, 23.676], [1.367, 8.245, 24.523], [8.674, 9.822, 20.204], [2.049, 2.954, 19.988], [3.448, 4.666, 19.821], [9.828, 3.728, 15.545], [3.119, 3.009, 21.796], [8.036, 4.308, 13.501], [10.916, 5.864, 16.222], [7.075, 2.582, 12.598], [0.574, 5.12, 13.546], [4.378, 8.359, 13.12], [1.166, 1.019, 20.384], [7.631, 5.676, 15.697], [0.437, 1.581, 11.467], [10.182, 8.116, 12.986], [9.707, 4.761, 19.816], [9.498, 5.264, 14.512], [3.507, 5.076, 12.878], [10.788, 10.045, 18.594], [7.716, 10.233, 13.697], [4.932, 5.129, 15.668], [2.242, 10.011, 19.913], [1.323, 7.719, 12.766], [6.287, 5.116, 14.379], [1.075, 4.628, 18.798], [3.725, 8.315, 19.854], [7.237, 0.407, 16.999], [5.134, 2.852, 18.121], [7.494, 1.61, 14.127], [0.598, 8.785, 16.22], [2.919, 9.97, 18.102], [5.695, 3.519, 13.55], [5.503, 10.401, 17.741], [2.504, 9.731, 14.207]]}, "run_times": ["melt and quench of 2 cells with the learned potential PET-MAD, 64 runs (172 atoms): 2,566 to 5,999 s each on 4 vCPUs (AMD EPYC, Intel Xeon).", "r²SCAN relaxation, 128 runs (172 atoms): 135 to 1,030 s each on 16 vCPUs (AMD EPYC, Intel Xeon).", "HSE06 single point, 4 runs (172 atoms): 442 to 1,088 s each on 16 vCPUs (AMD EPYC, Intel Xeon)."]}